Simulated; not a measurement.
{"subject": "Diffusion of one Ru adatom on Cu(100) with Mg in a quarter of its top layer", "series": ["Adatoms on Cu(100) with Mg in a quarter of its top layer, in which the adatom changes", "Ru adatoms on Cu(100), with a solute in a quarter of its top layer, in which the solute changes"], "substrate": "The cell has Cu₇₆Mg₄ and one adatom, in 10.07 × 10.07 Å at 90°, and is 22.6 Å high. It was cut from the fcc crystal (a = 3.561 Å in r²SCAN+rVV10), with close-packed rows along x, and its lowest 32 atoms are held. The added element's arrangement is a chosen model, p(2×2), and wasn't compared with others, such as mixed, clustered or misfitted ones. The clean slab was relaxed in each semilocal method, also from one random shake, which found nothing lower by over 0.02 eV. No other reconstruction was tried, whatever the real face does.", "method": {"r²SCAN+rVV10": "Plane-wave PAW in the DFT code, with a cutoff of 450 eV (the middle of a smooth one), 3 × 3 k-points centred on Γ, Gaussian smearing of 0.15 eV extrapolated to zero, and a dipole correction. Spin is collinear, with a free moment. Each site and saddle is converged to 0.03 eV/Å on DFT's own forces, and each saddle's DFT curvature along its path is negative or nearly zero, unless a doubt says otherwise. Forces had an SCF tolerance of 1e-6 eV an atom, which is looser than the default. Each energy had the default, and the program's search for lower electronic states.", "PBEsol": "Converged in the same way at its own lattice constant (+0.1%), with a cutoff of 420 eV. Its points began at r²SCAN+rVV10's, and it had no search of its own for other sites or paths.", "RPBE": "Converged in the same way at its own lattice constant (+3.2%), with a cutoff of 420 eV. Its points began at r²SCAN+rVV10's, and it had no search of its own for other sites or paths.", "search": "The learned potential PET-MAD-S v1.6.0 and then PET-OMat-S v1.0.0, corrected to this case's 28 r²SCAN+rVV10 points, proposed the structures. From 9 unlike places it found 1 site and traced 2 paths between sites, and 5 exchanges with one surface atom, of which DFT followed the lowest if it came within about 0.6 eV of the hops. Every energy here is DFT's, but which sites a saddle joins, and the stability of each point in other directions, rest on that corrected potential.", "left_out": "The energies have no zero-point or thermal part, and no spin–orbit coupling. The cell is neutral, and the surface has no defects but those named."}, "known_errors": ["No measurement on a strained, capped, alloyed or partly covered metal was compared. Against 87 measured barriers on flat faces, mostly of metals, r²SCAN+rVV10's median error is 26% (0.08 eV), more often too high than too low, which misses our mark of 20%. Between cases that share an adatom or a substrate and differ by over 0.1 eV, it has the right order in 169 of 186 pairs, with a mean error of 47% of the mean difference. The measurements have errors too, and those of different laboratories sometimes differ severalfold. On the 67 that all three have, the median errors are 25% in r²SCAN+rVV10, 26% in PBEsol and 19% in RPBE.", "Against 26 measured adsorption energies of metal atoms, nearly all on metals, r²SCAN+rVV10's median error is 26% (0.53 eV; always guessing the measured median gives 15%), and it binds too strongly in 21. That misses our mark of 10%.", "A harder search from other starts, begun on another potential, was made for 24 random cases of this sort. It changed none of 31 barriers by over 0.03 eV, and 2 more had a value in only one of the searches. Rearranged structures are only met by chance, and it met one over 0.1 eV below the usual search's lowest in 1 of those cases. In one its lowest site was 1.6 eV (20%) higher.", "In 15 random cases on flat metals, two more layers with a finer k-mesh and more vacuum changed barriers by a mean of 0.01 eV (2% of their mean size) and at most 0.03 eV, and adsorption energies by a mean of 0.04 eV (1% or less of their mean size) and at most 0.14 eV. In 1 case the larger cell gave no barrier. In one more the two cells' lowest sites were unlike structures, 2.8 eV apart.", "In 11 random cases on flat metals, a wider cell changed barriers by a mean of 0.01 eV (3% of their mean size) and at most 0.07 eV, and adsorption energies by a mean of 0.04 eV (1% of their mean size) and at most 0.11 eV. In one more the two cells' lowest sites were unlike structures, 1.1 eV apart."], "meanings": "An adsorption energy is from the clean slab and the free atom, and is negative where the atom binds. A barrier for hopping is the highest saddle on the lowest route that was found from the adatom's lowest site to a copy of it, less that site's energy. A structure counts as rearranged, and not as a site, if an atom of the slab has left its place, or if the adatom lies over 2 Å below where it would touch the slab from above (by covalent radii).", "doubts": ["Some of these results are doubtful; see the notes after them."], "energies_eV": {"barrier for hopping, in the easiest direction": {"r²SCAN+rVV10": 0.845, "PBEsol": 0.931, "RPBE": 0.772}, "adsorption energy": {"r²SCAN+rVV10": -3.907, "PBEsol": -4.559, "RPBE": -3.322}, "adsorption energy in the rearranged structure": {"r²SCAN+rVV10": -4.862}}, "not_found": ["The barrier for exchange with a surface atom isn't given in r²SCAN+rVV10, PBEsol and RPBE, as r²SCAN+rVV10's lowest route slides a whole endless row of the surface, which only so small a cell allows. That route's top lies 0.32, 0.11 and 0.04 eV above the site."], "agreement_between_methods": ["The barrier for hopping spans 0.159 eV among these 3 methods, or 19% of their mean size.", "The adsorption energy spans 1.237 eV among these 3 methods, or 31% of their mean size.", "They agree on the sign of each energy that more than one of them gives."], "rates_per_second": {"about": "At 25, 100, 250 and 400 °C, for crossing one copy of that saddle from the site that its barrier counts from, by transition-state theory with no tunnelling or recrossing. Every method takes r²SCAN+rVV10's prefactors, which treat the adatom alone, on a held slab, as a quantum harmonic oscillator. The prefactors haven't been checked against measurements, and an error of 0.1 eV in a barrier changes a rate 49-fold at 25 °C and 5.6-fold at 400 °C.", "hopping, in the easiest direction": {"prefactor": "4.8e12, 4.8e12, 4.8e12, 4.8e12 (from vibrations of 3.0, 3.6 and 4.8 THz at the site, and 2.1 and 5.1 THz across the saddle)", "r²SCAN+rVV10": "2.5e-2, 1.9e1, 3.5e4, 2.2e6", "PBEsol": "8.8e-4, 1.3e0, 5.1e3, 5.1e5", "RPBE": "4.3e-1, 1.8e2, 1.7e5, 7.9e6", "fastest_over_slowest": "4.9e2, 1.4e2, 34, 16"}}, "routes_in_r²SCAN+rVV10": {"barrier for hopping, in the easiest direction": "Routes of this height span the whole plane. On the corrected potential one of them has 2 moves, of 2.0 and 3.0 Å, and advances by (0.0, -5.0) Å."}, "sites_and_saddles_in_r²SCAN+rVV10": {"lowest site": {"place": "0.4 Å from a fourfold hollow", "nearest_neighbours_A": "1 Cu at 2.40, 2 Cu at 2.47, 1 Mg at 2.65", "height_over_the_clean_slab's_outermost_atom_A": 1.31, "most_displaced_atom_of_the_slab": "Mg, by 0.25 Å", "adatom's_Bader_charge_e": -0.44, "adatom's_Hirshfeld_moment_muB": 2.11, "cell's_moment_muB": 2.08, "change_in_the_work_function_eV": -0.09, "atoms_around_the_adatom_A": "Ru 0.00 0.00 0.00; Cu 1.12 1.13 -1.79; Cu 0.90 -1.49 -1.75; Cu -1.49 0.90 -1.75; Mg -1.67 -1.67 -1.20; Cu -0.27 -0.26 -3.54; Mg 3.38 -1.48 -1.25; Mg -1.48 3.38 -1.25; Cu 3.58 1.02 -1.86; Cu 1.02 3.58 -1.86; Cu 2.25 -0.25 -3.52; Cu -0.25 2.25 -3.52"}, "saddle of the hop": {"energy_over_the_lowest_site_eV": 0.845, "place": "the site atop an atom", "nearest_neighbours_A": "1 Cu at 2.30, 2 Mg at 2.85", "height_over_the_clean_slab's_outermost_atom_A": 1.52, "most_displaced_atom_of_the_slab": "Cu, by 0.25 Å", "adatom's_Bader_charge_e": -0.52, "adatom's_Hirshfeld_moment_muB": 2.52, "cell's_moment_muB": 2.66, "change_in_the_work_function_eV": -0.13, "adatom's_rough_share_of_the_motion_along_the_path": 0.91, "atoms_around_the_adatom_A": "Ru 0.00 0.00 0.00; Cu 0.00 0.00 -2.30; Mg 2.46 0.00 -1.44; Mg -2.46 0.00 -1.44; Cu 0.00 2.44 -1.85; Cu 0.00 -2.44 -1.85; Cu 2.51 -2.51 -2.03; Cu -2.51 -2.51 -2.03; Cu 2.51 2.51 -2.03; Cu -2.51 2.51 -2.03"}, "saddle of the exchange, whose barrier isn't given": {"nearest_neighbours_A": "1 Cu at 2.38, 1 Cu at 2.40, 1 Cu at 2.43, 1 Mg at 2.63, 1 Mg at 2.66, 1 Cu at 2.77", "height_over_the_clean_slab's_outermost_atom_A": 0.74, "most_displaced_atom_of_the_slab": "Cu, by 2.39 Å, with its neighbours 1 Cu at 2.32, 1 Cu at 2.35, 1 Ru at 2.38, 1 Mg at 2.78 Å", "adatom's_Bader_charge_e": -0.74, "adatom's_Hirshfeld_moment_muB": 1.69, "cell's_moment_muB": 1.76, "change_in_the_work_function_eV": 0.15, "adatom's_rough_share_of_the_motion_along_the_path": 0.69, "atoms_around_the_adatom_A": "Ru 0.00 0.00 0.00; Cu 2.36 0.00 0.27; Cu -1.51 1.39 -1.24; Cu -1.61 -1.38 -1.18; Mg 1.09 -2.32 -0.60; Mg 1.08 2.36 -0.58; Cu -0.17 -0.02 -2.76; Cu 2.26 -0.03 -2.89; Cu -0.20 -2.51 -2.98; Cu -0.20 2.52 -2.98; Cu 3.52 1.30 -1.27; Cu -2.72 0.01 -2.93; Cu 3.64 -1.32 -1.20; Cu -1.24 -3.82 -1.23"}, "end of the exchange": {"nearest_neighbours_A": "1 Cu at 2.42, 1 Cu at 2.47, 1 Cu at 2.51, 1 Cu at 2.55, 1 Mg at 2.57, 1 Cu at 2.58, 1 Cu at 2.59, 1 Cu at 2.61, 1 Mg at 2.64", "height_over_the_clean_slab's_outermost_atom_A": -0.43, "most_displaced_atom_of_the_slab": "Cu, by 2.60 Å, with its neighbours 1 Cu at 2.38, 1 Ru at 2.42, 1 Cu at 2.44, 1 Mg at 2.65 Å", "place": "in the place of the atom that it pushed out", "adatom's_Bader_charge_e": -0.84, "adatom's_Hirshfeld_moment_muB": 0.0, "change_in_the_work_function_eV": -0.01, "atoms_around_the_adatom_A": "Ru 0.00 0.00 0.00; Cu 1.42 0.82 1.77; Cu 1.21 1.09 -1.86; Cu -1.33 1.12 -1.80; Cu -2.54 -0.20 -0.01; Mg -0.05 -2.51 0.58; Cu 1.20 -1.43 -1.78; Cu 2.57 -0.30 0.01; Cu -1.29 -1.42 -1.77; Mg -0.21 2.56 0.63; Cu 2.31 2.24 -0.01; Cu -2.65 2.30 -0.10; Cu -0.07 -0.18 -3.58; Cu 2.44 -2.77 -0.10; Cu -2.55 -2.71 -0.09; Cu 1.16 3.59 -1.75"}, "rearranged structure": {"energy_over_the_lowest_site_eV": -0.955, "nearest_neighbours_A": "1 Cu at 2.42, 1 Cu at 2.44, 1 Mg at 2.46, 1 Cu at 2.47, 1 Cu at 2.59, 1 Cu at 2.60, 1 Mg at 2.62, 1 Cu at 2.67, 1 Cu at 2.77", "height_over_the_clean_slab's_outermost_atom_A": -0.31, "most_displaced_atom_of_the_slab": "Mg, by 3.98 Å, with its neighbours 1 Ru at 2.46, 1 Cu at 2.62 Å", "adatom's_Bader_charge_e": -1.07, "adatom's_Hirshfeld_moment_muB": 0.0, "change_in_the_work_function_eV": -0.37, "atoms_around_the_adatom_A": "Ru 0.00 0.00 0.00; Cu -0.03 -1.26 -2.07; Cu -0.04 1.31 -2.06; Mg -0.46 1.28 2.05; Cu -2.46 0.06 0.25; Cu 1.22 -2.28 -0.14; Cu 1.19 2.32 -0.09; Mg 2.54 0.02 0.62; Cu -1.28 -2.34 -0.11; Cu -1.30 2.44 -0.14; Cu 2.48 -1.19 -1.90; Cu 2.47 1.26 -1.89; Cu -2.53 -1.18 -1.93; Cu -2.55 1.26 -1.95; Cu 1.24 0.03 -3.73; Cu -1.31 0.03 -3.74; Cu -0.02 -3.73 -1.85"}}, "clean_surface": {"work_function_eV": {"r²SCAN+rVV10": 4.05, "PBEsol": 4.03, "RPBE": 3.83}, "top_layer's_d_band_centre_from_the_Fermi_level_eV": {"r²SCAN+rVV10": {"Cu": -2.71}}}, "free_atom": {"moment_muB": {"r²SCAN+rVV10": 4.0, "PBEsol": 4.0, "RPBE": 4.0}}, "notes_on_the_results": {"doubts": ["The search met a structure in which the atom has gone beneath the surface, or displaced or reacted with its atoms, and which is 0.95 eV lower in r²SCAN+rVV10. So any barriers are those of a metastable adatom, and the barrier to that structure, which wasn't calculated, may be lower."]}, "run_times": ["r²SCAN+rVV10 relaxation of a bulk metal in the DFT code (1 atoms): 8 s on 8 vCPUs (AMD EPYC).", "r²SCAN+rVV10 relaxation of a clean slab (80 atoms): 413 s on 16 vCPUs (AMD EPYC).", "search for sites and paths on the learned potential PET-MAD-S v1.6.0 (81 atoms): 580 s on 8 vCPUs (AMD EPYC).", "r²SCAN+rVV10 single points that steer the search in the DFT code, 8 runs (81 atoms): 112 to 662 s each on 16 vCPUs (AMD EPYC, AMD EPYC 9755, Intel Xeon).", "search for sites and paths on the learned potential PET-OMat-S v1.0.0, corrected to the DFT points so far, 3 runs (81 atoms): 321 to 370 s each on 8 vCPUs (AMD EPYC, Intel Xeon).", "r²SCAN+rVV10 points that settle a minimum, and its search for lower states, in the DFT code, 3 runs (81 atoms): 626 to 3,358 s each on 16 vCPUs (AMD EPYC, Intel Xeon).", "r²SCAN+rVV10 points that settle a saddle, and its search for lower states, in the DFT code, 2 runs (81 atoms): 950 to 2,095 s each on 16 vCPUs (Intel Xeon).", "r²SCAN+rVV10 single point of a clean slab, with the search for lower states, in the DFT code (80 atoms): 617 s on 16 vCPUs (AMD EPYC).", "r²SCAN+rVV10 states of a free atom in the DFT code (1 atoms): 40 s on 8 vCPUs (AMD EPYC).", "r²SCAN+rVV10 single points for the adatom's vibrations in the DFT code, 2 runs (81 atoms): 773 to 1,207 s each on 16 vCPUs (AMD EPYC, AMD EPYC 9755).", "PBEsol relaxation of a bulk metal in the DFT code (1 atoms): 7 s on 8 vCPUs (AMD EPYC).", "PBEsol relaxation of a clean slab, 2 runs (80 atoms): 27 to 254 s each on 16 vCPUs (AMD EPYC).", "PBEsol single point of a clean slab, with the search for lower states, in the DFT code (80 atoms): 394 s on 16 vCPUs (AMD EPYC).", "PBEsol states of a free atom in the DFT code (1 atoms): 14 s on 8 vCPUs (AMD EPYC).", "PBEsol points that settle a minimum, and its search for lower states, in the DFT code (81 atoms): 246 s on 16 vCPUs (AMD EPYC).", "PBEsol points that settle a saddle, and its search for lower states, in the DFT code, 2 runs (81 atoms): 602 to 816 s each on 16 vCPUs (Intel Xeon).", "RPBE relaxation of a bulk metal in the DFT code (1 atoms): 6 s on 8 vCPUs (AMD EPYC).", "RPBE relaxation of a clean slab, 2 runs (80 atoms): 45 to 400 s each on 16 vCPUs (AMD EPYC).", "RPBE single point of a clean slab, with the search for lower states, in the DFT code (80 atoms): 393 s on 16 vCPUs (AMD EPYC).", "RPBE states of a free atom in the DFT code (1 atoms): 16 s on 8 vCPUs (AMD EPYC).", "RPBE points that settle a minimum, and its search for lower states, in the DFT code (81 atoms): 455 s on 16 vCPUs (Intel Xeon 6975P-C).", "RPBE points that settle a saddle, and its search for lower states, in the DFT code, 2 runs (81 atoms): 508 to 868 s each on 16 vCPUs (AMD EPYC, AMD EPYC 9755)."]}